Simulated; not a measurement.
{"formula": "Ni3Pt2Ga8", "space_group": "Cmmm", "property": "electric field gradients and quadrupole couplings", "method": {"name": "r²SCAN", "program": "dft", "known_error": "In our tests on 74 crystals, 83 quadrupole couplings of various elements lay typically 10% from the measured ones, and within 25% four times in five, though small ones can be far off."}, "notes": ["Spin–orbit coupling is left out, which can move the gradients at and beside Pt. In our tests it moved some heavy elements' by next to nothing, and Bi's in Bi₂Se₃ by over half."], "caution": "Some of these results are doubtful; see the notes after them.", "values": {"sites": null}, "structure": {"cell": {"a": 8.036, "b": 12.192, "c": 4.007}, "sites": [["Ni", "2a", 0, 0, 0], ["Ni", "4h", 0.2371, 0, 0.5], ["Pt", "4i", 0, 0.2563, 0], ["Ga", "4j", 0, 0.1273, 0.5], ["Ga", "4j", 0, 0.3904, 0.5], ["Ga", "8p", 0.2475, 0.3813, 0]], "relaxed_in": "r²SCAN", "starting_structure": "a calculated one from the Alexandria database"}, "ground_state": {"method": "r²SCAN", "program": "dft", "energy_above_hull_meV_per_atom": 63, "magnetic_order": "none"}, "notes_on_the_results": {"notes": ["The gradients are for atoms at rest. Vzz is the tensor's principal value of largest size, in 10²¹ V/m², and η its asymmetry. A site's number counts its element's sites in the structure's order. None is given as a value, since a gradient at Pt didn't settle.", "The gradient at Pt didn't settle, since its Vzz of about −2.32 changes by 0.69 on a coarser mesh of k-points.", "Vzz at other sites: Ni1 +1.36, Ni2 −0.24 (with η = 0.99, so of unsure sign), Ga1 +4.27, Ga2 +2.42 (with η = 0.95, so of unsure sign), Ga3 −5.03. Vzz at Ni2 is unsure, since it changes much with the k-points.", "At another element's site that isn't called unsure, a coarser mesh of k-points may change the gradient by up to a quarter, or by 0.04 × 10²¹ V/m² where it is small."]}, "run_times": {"this_property": ["r²SCAN single point with electric field gradients, 2 runs (13 atoms, 800 eV cutoff): 36 s (432 k-points) and 74 s (960 k-points) on 16 vCPUs (Intel Xeon)."]}}